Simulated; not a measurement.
{"material": "amorphous As₄₃Ge₂₇Te₃₀", "nominal_atomic_percent": {"As": 43.0, "Ge": 27.0, "Te": 30.0}, "how_its_cells_were_made": "A learned potential (a NEP) cooled 6 melts of about 99 atoms (starting temperature 1200 K) at 0.7 K/ps, under 0.3 GPa, and another, PET-MAD, annealed them. VASP, in r²SCAN+rVV10 without spin, then relaxed each glass's atoms and volume at 0 K. The melts were cooled under a load, which was chosen to bring six trial glasses near their measured densities. So fast a quench leaves more disorder than a real glass has, and the composition may really crystallise or unmix.", "cell": "Number 3 of 6. One cell's values scatter about the glass's.", "atoms_in_the_cell": {"As": 44, "Ge": 27, "Te": 30}, "structure": {"method": "A learned potential's quench, last relaxed in r²SCAN+rVV10 by our DFT code.", "cubic_cell_side_angstrom": 14.284, "positions_angstrom": {"As": [[2.37, 6.38, 4.08], [0.8, 4.87, 9.95], [12.36, 3.61, 12.81], [6.2, 13.62, 12.17], [7.82, 6.92, 5.75], [9.82, 12.13, 7.85], [7.56, 4.65, 7.0], [7.15, 11.94, 2.1], [0.0, 2.06, 5.28], [0.54, 13.37, 3.45], [11.24, 13.72, 9.21], [2.24, 8.49, 5.47], [10.31, 10.09, 9.26], [4.93, 10.26, 9.66], [6.1, 11.31, 13.08], [5.47, 6.54, 5.09], [7.49, 12.98, 10.16], [5.09, 4.66, 6.75], [9.57, 10.94, 13.11], [5.02, 5.82, 8.99], [9.33, 2.38, 11.21], [7.97, 1.72, 4.78], [11.26, 4.18, 5.04], [14.21, 10.98, 8.86], [2.97, 13.2, 9.39], [2.88, 9.73, 10.96], [1.93, 0.77, 2.26], [13.43, 6.18, 1.38], [1.43, 11.75, 10.68], [2.13, 2.44, 4.1], [6.54, 9.51, 11.41], [1.26, 0.53, 8.52], [13.27, 3.69, 3.69], [11.29, 2.59, 6.96], [0.06, 11.91, 1.51], [12.56, 0.09, 3.18], [7.49, 5.39, 9.34], [13.6, 9.5, 13.29], [11.25, 14.06, 5.28], [11.95, 12.39, 1.83], [9.25, 14.14, 3.86], [11.45, 11.7, 6.03], [4.69, 8.71, 5.88], [9.42, 13.43, 13.31]], "Ge": [[2.13, 3.62, 13.6], [7.14, 3.09, 10.25], [8.55, 10.82, 10.85], [5.54, 3.57, 12.06], [8.83, 3.05, 13.59], [12.1, 11.58, 10.1], [3.72, 10.78, 13.08], [14.03, 8.39, 9.08], [12.82, 8.57, 1.23], [1.72, 6.92, 1.65], [5.19, 8.21, 8.24], [8.77, 2.28, 7.12], [11.98, 11.25, 12.55], [3.45, 2.34, 11.9], [13.19, 7.7, 5.07], [7.84, 12.24, 4.46], [6.52, 5.93, 0.22], [3.86, 13.91, 3.32], [9.45, 3.23, 3.6], [7.62, 14.12, 7.8], [10.36, 5.73, 1.28], [13.29, 3.27, 10.55], [5.35, 10.34, 2.44], [13.28, 5.85, 13.27], [0.18, 5.56, 4.85], [9.47, 14.19, 10.95], [3.8, 14.14, 11.59]], "Te": [[13.98, 9.83, 3.24], [3.33, 11.39, 3.73], [2.57, 13.05, 13.67], [0.88, 4.0, 6.86], [5.04, 6.1, 12.16], [2.82, 3.21, 9.54], [5.96, 14.21, 1.82], [14.19, 2.48, 0.06], [7.06, 8.56, 3.14], [3.77, 0.94, 5.58], [14.14, 0.8, 10.76], [5.67, 1.48, 8.8], [12.02, 7.79, 12.02], [12.03, 7.96, 7.42], [8.95, 5.65, 13.06], [3.24, 4.59, 1.45], [1.5, 5.87, 12.32], [7.75, 8.59, 7.79], [10.48, 2.34, 1.29], [6.34, 3.15, 0.24], [11.42, 4.28, 8.99], [12.01, 13.66, 13.76], [5.97, 12.62, 6.27], [4.16, 8.91, 0.57], [10.22, 8.52, 1.52], [10.94, 6.85, 4.01], [9.61, 10.38, 4.68], [1.88, 7.31, 7.79], [8.01, 5.23, 2.82], [0.17, 12.89, 7.05]]}}, "density": {"method": "The volume that VASP's r²SCAN+rVV10 gave after the learned potential's quench.", "known_error": "It was about 4% under the measured density in 32 chalcogenide glasses and films.", "g_per_cm3": 5.18}, "thermal_conductivity": {"method": "Calculated by the harmonic theory of Allen and Feldman, in r²SCAN+rVV10 without spin, by our plane-wave PAW DFT code. That relaxed the cell's atoms again at its volume, to 0.003 eV/Å, and found its force constants by perturbation theory, at 300 eV and Γ. They were interpolated to 4×4×4 wavevectors, with the long-ranged forces of the Born charges. A mode's diffusivity sums its couplings to the others by the heat flux, and we gave that sum's delta function a Gaussian's standard deviation of 0.4 meV, which is four spacings of the lower half of the modes. The modes have Bose–Einstein statistics, and the structure is frozen at every temperature. Anharmonicity, the long free paths of sound waves, any electrons' heat and a film's interfaces are left out.", "known_error": "It usually reads low, and it failed its check on changes. For about 35 chalcogenide glasses and films at room temperature, it gave a median of about 0.75 of the measured value, and 0.6 to 1.15 for eight in ten. Most bulk selenides read about 0.7, as did Ge₂Sb₂Te₅, the best-measured film, while one laboratory's films and two Te-rich glasses mostly read high. It followed the changes among bulk Ge–Ga–Se glasses, but among like tellurides it did worse than assuming none. Other temperatures are unchecked, and many such glasses soften or crystallise below 600 K.", "at_300_k_w_per_m_k": 0.16, "along_x_y_and_z_at_300_k_w_per_m_k": [0.164, 0.155, 0.161], "by_temperature_w_per_m_k": {"100 K": 0.145, "150 K": 0.154, "200 K": 0.157, "250 K": 0.159, "300 K": 0.16, "400 K": 0.161, "500 K": 0.161, "600 K": 0.162}}, "dielectric_response": {"method": "Perturbation theory in r²SCAN+rVV10 by our DFT code, on one shifted k-point, with the ions' part from the harmonic modes at Γ. One soft mode can dominate that part in a cell.", "known_error": "These weren't checked against measurements, and defect levels in a quenched cell's gap can inflate them. In 99 chalcogenide cells the electronic constant was a median 6% above that of a method in VASP, and the static one 9%. In this cell, the program warned that the k-points may be too few for this response.", "electronic_dielectric_constant": 18.3, "static_dielectric_constant": 25.8, "mean_born_charges_e": {"As": -0.16, "Ge": 1.71, "Te": -1.31}}, "run_times": ["r²SCAN+rVV10 relaxation, perturbation theory with a field and Allen–Feldman sums in our DFT code (101 atoms): 961 s on 16 vCPUs (AMD EPYC)."]}